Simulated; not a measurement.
{"formula": "CsNaSb2", "space_group": "Pnma", "property": "Mössbauer parameters", "of": {"nucleus": "121Sb"}, "method": {"name": "r²SCAN+rVV10", "program": "dft", "known_error": "In our tests its isomer shifts missed 16 measured ones by 0.5 mm/s on average, and its quadrupole couplings missed 83 measured ones of various elements, three of them Sb's, by 10% in the median."}, "notes": ["The parameters are for atoms at rest. Velocities are for the γ ray of 37.13 keV. The coupling is eQVzz, for the ground level's tabulated quadrupole moment Q of −543 mb (Stone, IAEA, INDC(NDS)-0833, 2021). A site's number counts its element's sites in the structure's order.", "The isomer shift is against InSb, from the density at the nucleus by a straight line that is fitted to the measured shifts of 16 sites. In our tests that line put InSb itself at +0.47 mm/s, and not at zero. How well it ranks similar crystals hasn't been tested.", "Spin–orbit coupling is left out, which can move the gradients at and beside Sb. In our tests it moved some heavy elements' by next to nothing, and Bi's in Bi₂Se₃ by over half."], "values": {"sites": {"Sb1": {"isomer_shift_mm_per_s": -0.71, "quadrupole_coupling_mm_per_s": 18.44, "Vzz_1e21_V_per_m2": -42.1, "asymmetry": 0.57, "Vzz_axis": "at 89° to its shortest bond (to Sb)"}, "Sb2": {"isomer_shift_mm_per_s": -0.54, "quadrupole_coupling_mm_per_s": 21.63, "Vzz_1e21_V_per_m2": -49.3, "asymmetry": 0.54, "Vzz_axis": "at 90° to its shortest bond (to Sb)"}}, "mean_isomer_shift_mm_per_s": -0.62}, "structure": {"cell": {"a": 10.263, "b": 4.454, "c": 13.211}, "sites": [["Cs", "4c", 0.0919, 0.25, 0.1173], ["Na", "4c", 0.0185, 0.25, 0.6265], ["Sb", "4c", 0.2007, 0.25, 0.4313], ["Sb", "4c", 0.2152, 0.25, 0.8104]], "relaxed_in": "r²SCAN+rVV10", "starting_structure": "a calculated one from the Alexandria database"}, "ground_state": {"method": "r²SCAN+rVV10", "program": "dft", "energy_above_hull_meV_per_atom": 43, "magnetic_order": "none"}, "notes_on_the_results": {"notes": ["By Löwdin's projections, Sb1's valence shell holds 1.70 s and 3.64 p electrons, of which the p orbital along the axis of Vzz holds 1.55 electrons, and the two across it 1.04 each on average; Sb2's valence shell holds 1.67 s and 3.59 p electrons, of which the p orbital along the axis of Vzz holds 1.55 electrons, and the two across it 1.02 each on average. These counts move charge from anions to cations, so they compare only between sites with like neighbours, and to about 0.03 electron. In our tests such counts followed large changes of a gradient, but not always those of about 10%. In a few test crystals an s electron was worth about −19 mm/s of shift, and a p electron +1."]}, "run_times": {"this_property": ["r²SCAN+rVV10 single point with electric field gradients, 2 runs (16 atoms): 18 s (320 k-points) and 20 s (144 k-points) on 16 vCPUs.", "r²SCAN+rVV10 single point (16 atoms, 162 k-points): 19 s on 16 vCPUs (AMD EPYC).", "Together these used 15 vCPU-minutes."]}}